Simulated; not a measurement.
{"formula": "ZrPdAl", "space_group": "P-62m", "property": "orbital make-up of the electronic states", "method": {"name": "r²SCAN, with Löwdin's projections of the states", "program": "our DFT code", "known_error": "In our tests on 61 crystals, our DFT code and VASP agreed within 0.05 eV on a centre and 1 point on a share nine times in ten, but another choice of orbitals often changes a share by 10 to 60% of itself, and typically moves a centre by 0.1 eV, or by 0.3 for an early metal's d and 0.7 for a metal's p."}, "notes": ["Our DFT code projects the states on free atoms' orbitals, made orthogonal by Löwdin's method, and our own script averages over energy, so counts and shares are approximate.", "A shell's centre is the mean energy of the middle 80% of its filled states, over all its element's atoms, and its marks are the means around their 10% and 90% points. Its count includes its share of the bonds, so a formally empty shell has one too.", "Energies are from the Fermi level, and states are counted down to −12 eV, or −17 for Zr 4d and Al 3p. A shell may have gaps between its marks, so its centre is a mean and needn't be a level. Weight in a distant band can pull a mark far out, and the centre too.", "Densities of states are of both spins, and are converged to about 5%, except beside narrow peaks and in dips. Those at the Fermi level are averaged over about 0.1 eV, so beside a steep edge they take in its tail.", "The rest of the states lies in shells that aren't named, such as most elements' outer s, or in no orbital, as between the atoms. Most metals' empty p shells aren't projected on, so their neighbours' counts and shares take in part of that weight."], "structure": {"cell": {"a": 7.175, "c": 3.572}, "sites": [["Zr", "3f", 0.4045, 0, 0], ["Pd", "1a", 0, 0, 0], ["Pd", "2d", "1/3", "2/3", 0.5], ["Al", "3g", 0.7443, 0, 0.5]], "relaxed_in": "r²SCAN", "starting_structure": "a calculated one from the Alexandria database"}, "values": {"filled_shells": {"Zr 4d": {"electrons_per_atom": 2.9, "centre_eV": -2.42, "lower_mark_eV": -5.4, "upper_mark_eV": -0.4}, "Pd 4d": {"electrons_per_atom": 9.2, "centre_eV": -4.23, "lower_mark_eV": -5.3, "upper_mark_eV": -2.8}, "Al 3p": {"electrons_per_atom": 2.4, "centre_eV": -2.86, "lower_mark_eV": -6.0, "upper_mark_eV": -0.6}}, "states_at_the_fermi_level_per_eV_per_atom": 0.3, "mean_states_per_eV_per_atom_in_ranges_from_the_fermi_level": {"−1.5 to 0 eV": 0.58, "−0.3 to 0 eV": 0.44, "0 to 0.3 eV": 0.5, "0 to 1.5 eV": 0.7}, "shares_at_the_fermi_level_percent": {"Zr 4d": 57, "Al 3p": 15, "Pd 4d": 13, "the rest": 15}, "states_at_the_fermi_level_per_eV_per_atom_of_its_element": {"Zr 4d": 0.52, "Pd 4d": 0.12, "Al 3p": 0.13}}, "ground_state": {"method": "r²SCAN", "program": "our DFT code", "energy_above_hull_meV_per_atom": 0, "magnetic_order": "none"}, "notes_on_the_results": {"notes": ["Within 1.5 eV of the Fermi level the density of states, per eV and atom and averaged over about 0.1 eV, is highest (1.10) at +0.80 eV. Within 1.5 eV of the Fermi level it is lowest (0.30) at the Fermi level."]}, "run_times": {"this_property": ["Our DFT code, r²SCAN single point with density of states (9 atoms, 360 k-points, 2,178-point k-mesh for the density of states): 22 s on 16 vCPUs (AMD EPYC)."]}}